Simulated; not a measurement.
{"material": "amorphous Hf₄₇Si₃₉Al₁₄ oxide", "family": "amorphous high-κ oxides", "design": {"base": "Hf", "second": "Al", "second_percent": 14, "third": "Si", "third_percent": 39, "fourth": null, "fourth_percent": 0, "nitrogen": 0}, "nominal_atomic_percent": {"Al": 4.78, "Hf": 16.04, "O": 65.87, "Si": 13.31}, "method": "One cell of this glass, which learned potentials quenched from the melt and DFT then relaxed. One cell's values scatter about the glass's. Springs kept the hot anions from pairing. So fast a quench leaves more disorder than a real glass has, and the composition may really crystallise or unmix. VASP then calculated the cells in r²SCAN+rVV10 at one k-point, without spin. A cell counts as relaxed if no force is over 0.15 eV/Å. A learned potential proposes how the ions follow a strain or a field, and directions in which it slides are pinned. That can leave one cell's modulus a fifth too high. The moduli are Voigt's averages, an upper bound. Neighbours are counted within 1.32 times the cation's usual distance to its three nearest anions, and their means are over the cations. The mean bond length averages each kind of bond's median. The formation energy is from the elements' crystals and molecules, whose runs had their own cutoff and k-meshes, with no correction. The electrons' responses are plain r²SCAN's. The spectrum is of independent electrons on a finer mesh, with the empty bands raised by HSE06's shift. Tauc's line is fitted where α is 30,000 to 200,000 per cm, and no gap is given where it ends well below the cells' lowest transitions. The index is at 633 nm, from ε∞ in a finite field, with that spectrum's dispersion.", "check_against_measurements": {"summary": "Against measurements on dense films and bulk glasses of oxides and oxynitrides, this method's mean error, and its root-mean-square error in a change, were: density 1% low and 5% (45 cases); Young's modulus 18% low and 21% (29 cases); index 1% high and 3% (34 cases); dielectric constant κ 3% low and 37% (76 cases); Tauc gap 13% low and 23% (31 cases, and 1 with no value). Over amorphous materials of all sorts, they were 1% high and 2% for 50 bond lengths, and 1% high and 13% for 53 coordination numbers. No formation energy or thermal conductivity was compared.", "properties": {"density": {"bar": "met", "least_change_taken_as_resolved": "12%"}, "Young's modulus": {"bar": "missed, with an error in a change of 21% (23% among films), against a bar of 11% and 64% for predicting no change", "least_change_taken_as_resolved": "26%"}, "refractive index": {"bar": "missed, with an error in a change of 4.1% among films, against a bar of 3.5% and 19% for predicting no change", "least_change_taken_as_resolved": "7%"}, "dielectric constant κ": {"bar": "missed, with an error in a change of 37% (45% among films), against a bar of 15% and 90% for predicting no change", "least_change_taken_as_resolved": "57%"}, "Tauc gap": {"bar": "missed, with an error in a change of 23%, against a bar of 9% and 39% for predicting no change", "least_change_taken_as_resolved": "26%"}, "mean bond length": {"bar": "missed, with an error in a change of 2.7% among films, against a bar of 2% and 22% for predicting no change", "least_change_taken_as_resolved": "4%"}, "mean coordination number": {"bar": "missed, with an error in a change of 13% (15% among films), against a bar of 10% and 69% for predicting no change", "least_change_taken_as_resolved": "17%"}}}, "atoms_in_the_cell": {"Al": 4, "Hf": 16, "O": 66, "Si": 14}, "density_g_per_cm3": 5.468, "youngs_modulus_gpa": 88.426, "mean_coordination": 4.971, "mean_bond_length_angstrom": 1.915, "formation_energy_ev_per_atom": -3.297, "static_dielectric_constant": 9.349, "refractive_index": 1.767, "tauc_gap_ev": 6.147, "bulk_modulus_gpa": 50.257, "shear_modulus_gpa": 36.638, "electronic_dielectric_constant": 3.057, "hse06_gap_between_levels_at_gamma_ev": 5.772, "failures": [], "structure_from_the_learned_potential": {"cubic_cell_side_angstrom": 11.184, "positions_angstrom": {"Al": [[7.547, 3.639, 0.52], [9.03, 9.028, 7.842], [5.908, 3.624, 2.913], [4.001, 9.347, 6.955]], "Hf": [[0.145, 4.636, 7.851], [4.269, 9.5, 3.717], [10.744, 10.399, 0.608], [3.924, 2.811, 8.248], [5.759, 7.189, 9.243], [1.899, 6.549, 5.608], [9.853, 8.189, 4.379], [0.405, 7.377, 10.223], [1.392, 8.755, 2.814], [10.515, 4.137, 0.337], [0.654, 8.787, 7.171], [2.329, 0.593, 5.427], [1.046, 1.021, 8.574], [5.572, 1.082, 4.953], [5.137, 9.436, 0.617], [8.524, 1.492, 2.41]], "O": [[6.449, 0.946, 6.703], [7.538, 3.704, 5.584], [9.848, 8.499, 6.384], [11.095, 5.644, 1.429], [1.307, 4.536, 5.892], [0.948, 1.959, 4.959], [5.169, 3.514, 6.833], [6.676, 8.004, 11.02], [0.749, 2.845, 0.28], [2.779, 1.562, 7.233], [5.147, 7.953, 7.38], [7.553, 0.997, 9.144], [3.187, 10.391, 10.994], [10.597, 9.257, 2.88], [0.134, 2.693, 8.27], [7.728, 8.431, 8.872], [6.1, 10.535, 4.158], [4.237, 10.851, 2.006], [10.081, 6.312, 3.811], [1.496, 6.508, 3.433], [0.254, 0.034, 10.107], [1.006, 10.805, 7.002], [9.02, 1.907, 4.301], [10.508, 8.57, 8.781], [10.228, 3.697, 5.794], [1.713, 8.766, 9.226], [2.316, 10.128, 4.071], [2.503, 1.898, 9.724], [1.446, 10.652, 1.679], [8.647, 4.269, 10.426], [9.427, 5.262, 8.003], [0.719, 8.242, 5.005], [7.912, 10.783, 2.337], [6.468, 2.031, 3.323], [0.546, 8.417, 0.681], [3.101, 4.062, 11.119], [2.928, 1.653, 1.084], [6.308, 4.362, 1.454], [2.146, 6.456, 10.396], [7.091, 5.777, 9.084], [5.363, 4.375, 4.324], [8.993, 3.382, 1.552], [2.601, 8.352, 6.594], [6.002, 8.899, 2.35], [5.224, 2.075, 9.586], [3.33, 8.468, 2.246], [11.148, 5.217, 9.868], [2.565, 4.379, 8.597], [3.724, 10.209, 8.432], [10.084, 0.813, 1.483], [6.303, 5.942, 6.187], [7.977, 8.685, 4.079], [9.077, 9.383, 11.141], [4.278, 8.371, 10.217], [3.733, 6.011, 6.012], [9.135, 6.844, 10.36], [3.759, 1.63, 4.539], [4.176, 10.582, 5.729], [8.566, 10.589, 7.366], [7.14, 1.942, 0.345], [4.539, 5.699, 9.587], [0.79, 6.606, 7.327], [8.826, 1.942, 7.021], [0.344, 4.087, 3.466], [5.956, 10.9, 10.84], [4.909, 7.997, 4.844]], "Si": [[8.867, 2.781, 5.653], [8.637, 5.54, 9.364], [6.068, 4.37, 5.782], [2.311, 2.649, 11.158], [3.116, 9.41, 9.669], [0.152, 5.653, 3.029], [7.817, 0.787, 7.566], [6.408, 1.18, 10.269], [0.462, 3.473, 4.963], [7.146, 9.704, 3.196], [3.039, 5.226, 9.945], [5.04, 6.937, 6.028], [2.867, 0.052, 1.209], [8.21, 8.254, 10.452]]}}, "structure_relaxed_by_dft": {"cubic_cell_side_angstrom": 11.025, "positions_angstrom": {"Al": [[7.341, 3.637, 0.46], [8.905, 8.861, 7.777], [5.697, 3.679, 2.767], [3.942, 9.279, 6.925]], "Hf": [[0.167, 4.499, 7.671], [4.284, 9.46, 3.741], [10.55, 10.328, 0.739], [3.873, 2.762, 8.118], [5.688, 7.09, 9.113], [1.954, 6.419, 5.472], [9.752, 8.096, 4.33], [0.301, 7.195, 10.224], [1.422, 8.616, 2.739], [10.313, 3.975, 0.325], [0.664, 8.577, 7.123], [2.238, 0.574, 5.316], [1.051, 0.914, 8.466], [5.485, 1.254, 4.998], [4.994, 9.191, 0.718], [8.315, 1.562, 2.355]], "O": [[6.348, 0.807, 6.739], [7.416, 3.664, 5.406], [9.729, 8.323, 6.33], [10.932, 5.63, 1.233], [1.367, 4.416, 5.651], [0.857, 1.872, 4.74], [5.093, 3.282, 6.525], [6.55, 7.795, 10.953], [0.806, 2.811, 0.268], [2.738, 1.55, 7.091], [5.149, 7.94, 7.278], [7.528, 0.926, 9.146], [3.105, 10.214, 10.927], [10.474, 9.232, 2.863], [0.122, 2.56, 8.113], [7.586, 8.315, 8.812], [6.071, 10.551, 4.143], [4.236, 10.759, 2.05], [9.937, 6.258, 3.63], [1.531, 6.396, 3.265], [0.271, 10.99, 10.021], [0.983, 10.604, 6.87], [8.866, 1.81, 4.265], [10.326, 8.32, 8.721], [10.101, 3.661, 5.655], [1.635, 8.577, 9.131], [2.31, 9.96, 4.037], [2.525, 1.817, 9.575], [1.415, 10.624, 1.744], [8.507, 4.06, 10.193], [9.285, 5.171, 7.789], [0.757, 8.078, 4.901], [7.918, 10.639, 2.306], [6.321, 2.133, 3.267], [0.612, 8.339, 0.761], [3.178, 4.004, 10.867], [3.005, 1.702, 1.108], [6.033, 4.381, 1.27], [2.073, 6.326, 10.273], [6.983, 5.648, 8.972], [5.249, 4.501, 4.176], [8.729, 3.507, 1.597], [2.614, 8.218, 6.516], [5.978, 8.803, 2.417], [5.199, 2.043, 9.44], [3.375, 8.416, 2.132], [10.908, 5.059, 9.691], [2.392, 4.276, 8.41], [3.565, 10.135, 8.379], [9.908, 1.049, 1.335], [6.256, 5.861, 6.166], [7.882, 8.653, 4.183], [8.975, 9.178, 0.062], [4.181, 8.203, 10.074], [3.731, 5.87, 6.092], [8.988, 6.662, 10.269], [3.673, 1.62, 4.426], [4.14, 10.477, 5.683], [8.605, 10.468, 7.335], [6.99, 1.902, 0.445], [4.422, 5.586, 9.189], [0.809, 6.441, 7.136], [8.643, 2.001, 6.988], [0.293, 4.016, 3.244], [5.819, 10.674, 10.738], [4.799, 7.819, 4.733]], "Si": [[8.733, 2.744, 5.573], [8.542, 5.379, 9.189], [5.962, 4.345, 5.622], [2.358, 2.62, 10.983], [3.009, 9.26, 9.597], [0.158, 5.601, 2.841], [7.746, 0.763, 7.552], [6.307, 1.1, 10.194], [0.449, 3.407, 4.748], [7.104, 9.653, 3.234], [2.961, 5.153, 9.706], [4.99, 6.86, 5.991], [2.862, 0.11, 1.266], [8.077, 8.081, 10.391]]}}, "run_times": ["melt and quench on the learned potential PET-MAD-S 1.6 (with VASP's single points, to correct its pressure), 6 runs (97 to 102 atoms): 2,970 to 7,198 s each on 4 vCPUs (AMD EPYC, Intel Xeon).", "r²SCAN+rVV10 relaxation in VASP, 6 runs (97 to 102 atoms): 327 to 939 s each on 16 vCPUs (AMD EPYC).", "r²SCAN response to a field in VASP, 4 runs (97 to 102 atoms): 1,020 to 2,677 s each on 16 vCPUs (AMD EPYC, Intel Xeon).", "r²SCAN+rVV10 force constants in VASP, 4 runs (97 to 102 atoms): 497 to 695 s each on 16 vCPUs (AMD EPYC, Intel Xeon).", "r²SCAN+rVV10 elastic constants in VASP, 6 runs (97 to 102 atoms): 827 to 1,620 s each on 16 vCPUs (AMD EPYC).", "HSE06 levels in VASP, 4 runs (97 to 102 atoms): 124 to 188 s each on 16 vCPUs (AMD EPYC, Intel Xeon).", "r²SCAN optical spectrum in VASP, 4 runs (97 to 102 atoms): 538 to 654 s each on 16 vCPUs (AMD EPYC, Intel Xeon).", "r²SCAN response to a field in VASP (again, by damped steps, as the Born charges had missed their sum rule) (100 atoms): 1,127 s on 16 vCPUs (Intel Xeon)."]}